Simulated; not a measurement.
{"formula": "Ba2Sr3Zn7", "space_group": "P-62m", "property": "a calculation that gave no result", "of": {"calculation": "the spins' linear response", "settings": {"transition": "Curie", "functional": "r2SCAN"}}, "method": {"name": "the spins' linear response, for the crystal as relaxed in r²SCAN", "program": "dft"}, "caution": "The crystal's structure or ground state is in some doubt; see the notes after the results.", "structure": {"cell": {"a": 9.767, "c": 4.43}, "sites": [["Ba", "2c", "1/3", "2/3", 0], ["Sr", "3g", 0.2521, 0, 0.5], ["Zn", "1a", 0, 0, 0], ["Zn", "3f", 0.7257, 0, 0], ["Zn", "3g", 0.6034, 0, 0.5]], "relaxed_in": "r²SCAN", "starting_structure": "a calculated one, made by putting other elements into a structure from the Materials Project or the Crystallography Open Database and relaxing it with the learned potential PET-OMat"}, "ground_state": {"method": "r²SCAN", "program": "dft", "energy_above_hull_meV_per_atom": 20, "magnetic_order": "ferromagnetic", "kind_of_order_is_decided_in_this_method": false}, "notes_on_the_results": {"notes": ["The calculation in r²SCAN gave no ordering temperature. The response couldn't be completed, as happens where a moment dies on the finer mesh or the state is unstable, so there are no values.", "The remaining notes are on the crystal's structure and ground state.", "The magnetic order is undecided, since no order with opposed spins was tried. DFT often gives a metal weak moments that the real one lacks, so this one's may not be real."]}, "run_times": {"this_calculation": ["r²SCAN single point (12 atoms, 54 k-points, spin-polarised, light settings): 57 s on 4 vCPUs (Intel Xeon).", "r²SCAN single point with exchange couplings, stopped by an error (12 atoms, 275 k-points, spin-polarised): 9.6 min on 16 vCPUs (Intel Xeon).", "Together these used 2.6 vCPU-hours."]}}